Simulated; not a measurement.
{"formula": "TiS2", "space_group": "R-3m", "property": "infrared spectrum", "method": {"name": "r²SCAN+rVV10, from the harmonic vibrations at Γ and the Born charges, with the response to a field in r²SCAN", "program": "dft", "known_error": "In our tests of r²SCAN on 200 measured infrared and Raman lines of 41 crystals, half of the frequencies were within 1.6% and nine in ten within 7%, soft ones worst, but no intensity was compared with a measurement."}, "notes": ["By symmetry, the optical modes are A1g + Eg, seen in Raman spectra alone; and A2u + Eu, seen in infrared spectra alone.", "The lines are at their harmonic, transverse frequencies. Stability away from Γ wasn't calculated. Intensities are areas, averaged over directions and for a mole of the formula as it's written. A relative one has the largest as 100, and is null where symmetry forbids the line. Brackets give the direction of the field that is absorbed. Only the main shares of the kinetic energy are given. A line with no motion named may still stretch bonds."], "caution": "Some of these results are doubtful; see the notes after them.", "values": {"infrared_active_lines": 2, "strongest_line_cm-1": null}, "structure": {"cell": {"a": 3.41, "c": 18.91}, "sites": [["Ti", "3a", 0, 0, 0], ["S", "6c", 0, 0, 0.4076]], "relaxed_in": "r²SCAN+rVV10", "starting_structure": "a calculated one from the Materials Project"}, "ground_state": {"method": "r²SCAN+rVV10", "program": "dft", "energy_above_hull_meV_per_atom": 27, "magnetic_order": "none"}, "notes_on_the_results": {"notes": ["In r²SCAN+rVV10 the gap is only 0.16 eV, under the 0.3 eV that we ask of an infrared spectrum. So the spectrum's numbers are only as calculated, and none but the number of lines counts as a value.", "The Born charges, as means over directions and each element's atoms, are 5.94 for Ti and −2.97 for S.", "The remaining notes are on the crystal's structure and ground state.", "The crystal's relaxation moved far from the starting structure.", "The crystal lies 27 meV per atom above another structure of this formula, one from the Materials Project in space group P-3m1.", "In r²SCAN+rVV10, a gap as narrow as this crystal's is often half the real one, or less."]}, "run_times": {"this_property": ["r²SCAN+rVV10 finite-difference Γ-point phonons with their ground state (3 atoms, 722 k-points): 22 s on 16 vCPUs (AMD EPYC).", "r²SCAN DFPT permittivity and Born charges with their ground state (3 atoms, 722 k-points, 8,664-point k-mesh for the field's response in a reduced basis): 8.6 min on 16 vCPUs (AMD EPYC).", "Together these used 2.4 vCPU-hours."]}}